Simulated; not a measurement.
{"material": "amorphous SiO₂/largely crystalline HfO₂ with an oxide layer of Ho, at 10.9×10¹⁴ cations/cm²", "family": "thinner and thicker dipole layers between amorphous silica and largely crystalline hafnia", "design": {"dopant": "Ho", "codopant": null, "share": 50, "cations": 12}, "added_cations_1e14_per_cm2": {"Ho": 10.88}, "method": "Learned potentials made this structure. NEP89 quenched the two films, and PET-MAD relaxed them, and then, with every mass set to 25 u, melted the middle of the stack at 5000 K, held it at 3200 K for 4.5 ps, cooled it to 1400 K in 9 ps and then to 100 K, and relaxed it. r²SCAN in our DFT code at 500 eV (PAW, Γ point, dipole correction) then relaxed it for up to 12 steps, towards 0.12 eV/Å. Atoms tagged 0 stayed where the potentials put them, and those tagged 2 moved as one body. The undoped stacks' and crystalline oxides' values were calculated beforehand in our DFT code, with the same PAW files. A threshold shift is the vacuum step of a blank, which is the same stack with a layer of HfO₂, less this stack's. The learned potential is poor for open 4f shells, so it melted Y in place of Ho, and only the DFT relaxation tells the two apart. There Ho is trivalent, with its 4f electrons held in the core, so their levels are left out of the gap. The blank's layer has as many cations as this one. What HSE06 adds to the blank is taken from a blank with eight. No cell was tested for whether bonds still join the silica to the hafnia.", "check_against_measurements": "At this dose the method failed its check. With La, Al and Y, mean shifts from the blank were 0.37 V off, where predicting no shift gives 0.29, though the three came out in the measured order. From the stack with no layer, which wasn't the check's zero, they were 0.20 V off. The measured values were interpolated or scaled from other doses, and the other elements and quantities are unchecked at this one. No measured shift was compared for Ho.", "limits": "There is no silicon channel, gate metal or fixed charge, and the layer was put at the interface by hand. The potentials have no explicit long-range electrostatics. PET-MAD's energies favour large dipoles more than r²SCAN's do, so it probably exaggerates differences between layers. The slab's free faces can set its gap. The melt's height is fixed by an assumed volume for each oxide, which the added thickness mostly repeats.", "note": "This is one small glass. Its step scatters from glass to glass by 0.6 to 1.2 V, depending on the layer, so only the mean of many is a prediction. A state's shares are as our DFT code divides it among the atoms, and another division would give other shares.", "caution": "Some of these results are doubtful; see the notes after them.", "zero_of_the_shifts": "The blank only adds HfO₂ to HfO₂, which should shift nothing, yet its vacuum step lies 0.41 ± 0.05 V from that of the stack with no layer, for an unknown cause. So the zero of these shifts is unsure by about that much, and those from the blank were mostly more negative than the measured ones.", "threshold_shift_of_all_cells_V": {"mean": -0.715, "standard_error": 0.075, "cells": 128, "mean_from_the_stack_with_no_layer": -0.305}, "r2SCAN": {"vacuum_step_hafnia_less_silica_eV": -2.194, "slab_gap_eV": 3.235, "highest_filled_state_shares": {"O": 0.96, "Si": 0.02, "Hf": 0.0, "Ho": 0.02}, "lowest_empty_state_shares": {"O": 0.43, "Si": 0.0, "Hf": 0.57, "Ho": 0.01}, "threshold_shift_V": 0.349, "largest_force_left_eV_per_angstrom": 0.107, "dopants": {"Ho": {"effective_coordination_number": 5.24, "oxygen_bond_angstrom": 2.249, "share_of_its_oxygens_on_Si": 0.26, "share_of_its_oxygens_on_Hf": 0.61}}, "Si_O_Si_bridges": 43, "oxygens_on_one_Si": 10, "O_O_bonds": 0}, "structure_from_the_learned_potentials": {"cell_angstrom": [10.5, 10.5, 31.0], "elements": "O O Si O O O O Si Si O O Si O O O Si O O Si Si Si O O Si O O O Si O O Si Si O O O O O Si Si O O O Si Si O O Si O O Si O O O O O O O O O Si O Si Si O O O O Si Si O O Si O Hf O Hf O Hf Hf O O Hf Hf O O O O Hf O O O O O O O Hf O Hf O Hf O Hf O O Hf O O Hf O O O Hf O Hf O O O O O Hf O O O Hf O O O O Hf Hf O Hf Hf Hf O O O Hf O O O O O Hf O O O O Ho Ho Ho O O O O O O Ho Ho O Ho O Ho O Ho Ho Ho O O O O O Ho Ho", "tags": "011101000101001110010010000011001100010010101110111010100001101011110111112211121121222211222112111112122111222222221111121112121221121222211222111111111111111111111111111111", "positions_angstrom": [[2.293, 9.936, 7.392], [7.64, 10.472, 10.406], [4.233, 7.97, 11.908], [2.702, 5.065, 11.217], [10.026, 10.475, 7.597], [0.422, 3.95, 12.061], [7.614, 9.796, 6.288], [3.198, 8.731, 6.798], [0.568, 2.601, 8.865], [4.445, 2.022, 12.813], [9.346, 1.275, 5.5], [1.256, 9.546, 14.184], [1.461, 1.271, 8.873], [9.196, 4.045, 5.632], [5.134, 0.465, 16.941], [6.198, 6.664, 9.915], [7.778, 9.0, 12.598], [6.15, 9.936, 8.444], [1.002, 10.329, 8.292], [7.549, 5.068, 12.016], [3.392, 6.002, 7.674], [3.493, 7.612, 7.95], [6.652, 5.277, 13.35], [0.441, 7.893, 5.997], [5.853, 1.203, 6.482], [0.282, 7.858, 7.639], [1.754, 5.787, 7.74], [6.083, 5.442, 6.939], [7.271, 7.858, 10.116], [5.06, 0.526, 10.693], [0.398, 6.431, 8.449], [9.341, 2.633, 6.421], [8.724, 6.213, 11.964], [3.795, 2.832, 10.402], [2.081, 8.043, 5.726], [0.166, 2.857, 7.323], [4.703, 9.292, 6.316], [2.993, 4.126, 9.913], [6.062, 10.117, 6.828], [10.09, 9.16, 5.416], [2.792, 8.532, 11.443], [6.029, 2.026, 8.943], [1.544, 5.087, 12.419], [9.2, 10.286, 6.192], [1.089, 9.567, 9.778], [1.546, 3.775, 9.328], [1.795, 9.785, 11.244], [9.614, 5.577, 7.854], [2.306, 4.879, 13.824], [3.967, 1.537, 11.35], [9.892, 2.582, 9.99], [6.267, 6.156, 8.382], [4.208, 6.839, 13.107], [4.55, 5.86, 6.473], [1.126, 7.985, 14.72], [10.116, 6.56, 5.486], [7.469, 5.895, 6.166], [5.995, 3.833, 6.943], [8.076, 2.392, 7.401], [6.268, 0.529, 9.647], [5.146, 9.087, 12.644], [9.087, 5.544, 6.277], [9.72, 2.928, 11.601], [3.85, 4.76, 8.644], [9.588, 8.44, 10.989], [0.745, 6.539, 12.418], [4.832, 7.274, 10.533], [10.058, 6.93, 11.381], [6.465, 2.39, 7.425], [8.264, 3.656, 11.792], [0.241, 6.393, 10.006], [8.029, 8.972, 11.001], [6.451, 4.635, 21.832], [8.093, 0.822, 21.413], [4.652, 0.533, 23.574], [8.144, 1.794, 25.153], [1.066, 10.138, 19.776], [1.264, 5.966, 21.483], [2.93, 3.374, 20.117], [6.39, 2.946, 25.582], [9.828, 9.442, 17.949], [6.318, 8.609, 20.169], [9.89, 4.38, 24.051], [2.247, 0.993, 17.152], [4.651, 5.782, 23.569], [9.897, 0.504, 25.527], [1.141, 0.538, 23.57], [4.646, 7.042, 25.15], [7.956, 9.919, 19.925], [2.928, 7.124, 21.663], [9.9, 8.195, 25.58], [8.147, 8.51, 23.767], [4.649, 8.509, 23.762], [4.543, 4.687, 19.96], [1.185, 2.174, 19.864], [4.645, 1.795, 25.153], [6.382, 9.868, 21.938], [4.625, 6.042, 21.429], [2.448, 6.697, 17.274], [3.912, 1.935, 17.265], [4.741, 9.86, 19.918], [1.142, 1.795, 25.152], [2.855, 4.601, 21.879], [1.141, 3.262, 23.761], [1.143, 7.046, 25.147], [2.843, 9.915, 21.878], [8.321, 4.785, 19.834], [9.906, 3.333, 20.081], [6.401, 0.504, 25.525], [4.644, 3.256, 23.758], [2.893, 5.753, 25.512], [9.897, 9.632, 24.054], [8.14, 5.788, 23.57], [2.892, 4.376, 24.048], [8.141, 3.261, 23.763], [1.136, 5.786, 23.567], [6.816, 7.867, 18.23], [2.983, 1.926, 21.602], [4.635, 7.266, 19.703], [9.826, 8.923, 19.92], [9.662, 6.234, 17.324], [2.894, 8.192, 25.578], [4.478, 2.103, 19.44], [4.665, 0.737, 21.395], [9.902, 4.898, 21.86], [6.395, 5.753, 25.526], [0.732, 7.502, 20.306], [6.394, 8.194, 25.584], [7.945, 6.186, 18.304], [6.4, 9.628, 24.056], [8.152, 0.537, 23.572], [1.188, 0.817, 21.469], [8.017, 5.891, 21.539], [6.393, 4.379, 24.053], [9.919, 1.953, 21.672], [9.892, 2.946, 25.58], [2.894, 0.503, 25.521], [8.146, 7.042, 25.154], [2.893, 2.944, 25.578], [6.514, 4.884, 17.981], [9.879, 9.854, 21.808], [1.146, 8.512, 23.756], [9.891, 5.754, 25.522], [2.897, 9.628, 24.053], [2.791, 9.884, 14.49], [4.593, 5.706, 15.65], [8.488, 7.299, 20.116], [5.186, 8.563, 15.414], [1.076, 4.993, 17.604], [4.449, 4.288, 14.008], [10.008, 8.15, 16.164], [2.579, 0.696, 11.394], [3.003, 3.84, 17.989], [0.01, 10.216, 15.054], [8.296, 2.125, 19.772], [1.194, 4.77, 19.836], [0.826, 9.733, 12.6], [4.419, 5.725, 17.8], [4.784, 0.421, 14.403], [8.059, 8.206, 15.39], [2.825, 8.618, 20.068], [10.241, 3.203, 18.052], [8.76, 0.144, 13.688], [6.332, 1.875, 21.486], [3.275, 7.407, 15.092], [6.418, 3.372, 19.816], [0.406, 1.01, 17.958], [6.982, 0.373, 14.836], [9.634, 1.634, 12.511], [6.368, 7.167, 21.615], [6.576, 5.337, 10.75], [4.291, 2.608, 15.459], [6.46, 7.616, 13.869], [6.678, 9.523, 16.612]]}, "structure_after_r2SCAN": {"cell_angstrom": [10.5, 10.5, 31.0], "elements": "O O Si O O O O Si Si O O Si O O O Si O O Si Si Si O O Si O O O Si O O Si Si O O O O O Si Si O O O Si Si O O Si O O Si O O O O O O O O O Si O Si Si O O O O Si Si O O Si O Hf O Hf O Hf Hf O O Hf Hf O O O O Hf O O O O O O O Hf O Hf O Hf O Hf O O Hf O O Hf O O O Hf O Hf O O O O O Hf O O O Hf O O O O Hf Hf O Hf Hf Hf O O O Hf O O O O O Hf O O O O Ho Ho Ho O O O O O O Ho Ho O Ho O Ho O Ho Ho Ho O O O O O Ho Ho", "tags": "011101000101001110010010000011001100010010101110111010100001101011110111112211121121222211222112111112122111222222221111121112121221121222211222111111111111111111111111111111", "positions_angstrom": [[2.293, 9.936, 7.392], [7.75, 10.481, 10.288], [4.252, 7.94, 11.844], [2.758, 4.951, 11.26], [10.026, 10.475, 7.597], [0.45, 3.856, 12.074], [7.614, 9.796, 6.288], [3.198, 8.731, 6.798], [0.568, 2.601, 8.865], [4.533, 2.024, 12.706], [9.346, 1.275, 5.5], [1.468, 9.581, 14.155], [1.461, 1.271, 8.873], [9.196, 4.045, 5.632], [5.319, 0.32, 16.621], [6.284, 6.66, 9.892], [7.749, 9.027, 12.453], [6.15, 9.936, 8.444], [1.002, 10.329, 8.292], [7.604, 5.028, 12.01], [3.392, 6.002, 7.674], [3.493, 7.612, 7.95], [6.662, 5.238, 13.303], [0.441, 7.893, 5.997], [5.853, 1.203, 6.482], [0.282, 7.858, 7.639], [1.754, 5.787, 7.74], [6.083, 5.442, 6.939], [7.384, 7.84, 10.018], [5.153, 0.484, 10.694], [0.398, 6.431, 8.449], [9.341, 2.633, 6.421], [8.75, 6.215, 12.029], [3.802, 2.757, 10.287], [2.081, 8.043, 5.726], [0.166, 2.857, 7.323], [4.703, 9.292, 6.316], [3.005, 4.082, 9.889], [6.062, 10.117, 6.828], [10.09, 9.16, 5.416], [2.809, 8.475, 11.356], [6.029, 2.026, 8.943], [1.568, 4.988, 12.428], [9.2, 10.286, 6.192], [1.084, 9.559, 9.767], [1.538, 3.781, 9.336], [1.838, 9.758, 11.203], [9.614, 5.577, 7.854], [2.299, 4.754, 13.844], [4.027, 1.504, 11.273], [9.884, 2.569, 9.978], [6.267, 6.156, 8.382], [4.217, 6.796, 13.02], [4.55, 5.86, 6.473], [1.349, 8.005, 14.609], [10.116, 6.56, 5.486], [7.469, 5.895, 6.166], [5.995, 3.833, 6.943], [8.076, 2.392, 7.401], [6.33, 0.534, 9.619], [5.162, 9.054, 12.578], [9.087, 5.544, 6.277], [9.744, 2.854, 11.592], [3.85, 4.76, 8.644], [9.66, 8.418, 11.026], [0.778, 6.448, 12.42], [4.923, 7.261, 10.508], [10.095, 6.889, 11.396], [6.465, 2.39, 7.425], [8.316, 3.614, 11.833], [0.24, 6.352, 10.01], [8.108, 8.982, 10.891], [6.434, 4.352, 21.367], [8.043, 0.554, 20.926], [4.602, 0.275, 23.097], [8.094, 1.537, 24.676], [1.009, 9.852, 19.29], [1.198, 5.684, 20.998], [2.865, 3.097, 19.701], [6.34, 2.688, 25.105], [9.728, 9.174, 17.515], [6.263, 8.322, 19.71], [9.84, 4.122, 23.574], [2.388, 0.623, 16.923], [4.601, 5.524, 23.092], [9.847, 0.246, 25.05], [1.09, 0.28, 23.093], [4.596, 6.784, 24.673], [7.885, 9.648, 19.434], [2.874, 6.838, 21.164], [9.85, 7.937, 25.103], [8.097, 8.253, 23.29], [4.599, 8.251, 23.285], [4.505, 4.392, 19.573], [1.168, 1.895, 19.413], [4.595, 1.537, 24.676], [6.331, 9.588, 21.465], [4.583, 5.785, 20.98], [2.415, 6.506, 17.061], [3.983, 1.678, 16.97], [4.678, 9.567, 19.454], [1.092, 1.537, 24.675], [2.774, 4.324, 21.425], [1.091, 3.004, 23.284], [1.093, 6.788, 24.67], [2.787, 9.625, 21.393], [8.321, 4.493, 19.366], [9.876, 3.016, 19.538], [6.35, 0.246, 25.048], [4.594, 2.998, 23.281], [2.843, 5.495, 25.036], [9.847, 9.374, 23.577], [8.09, 5.53, 23.093], [2.842, 4.118, 23.571], [8.091, 3.003, 23.286], [1.085, 5.528, 23.09], [6.829, 7.584, 17.794], [2.935, 1.643, 21.172], [4.602, 6.99, 19.257], [9.774, 8.663, 19.477], [9.667, 5.926, 16.879], [2.844, 7.935, 25.102], [4.47, 1.84, 19.081], [4.617, 0.461, 20.911], [9.865, 4.621, 21.41], [6.345, 5.495, 25.049], [0.666, 7.246, 19.878], [6.344, 7.936, 25.107], [7.927, 5.9, 17.854], [6.35, 9.37, 23.579], [8.102, 0.279, 23.095], [1.151, 0.532, 20.979], [7.996, 5.601, 21.066], [6.343, 4.122, 23.576], [9.868, 1.668, 21.165], [9.842, 2.688, 25.103], [2.844, 0.245, 25.044], [8.096, 6.784, 24.677], [2.843, 2.686, 25.101], [6.463, 4.621, 17.624], [9.81, 9.578, 21.347], [1.096, 8.254, 23.279], [9.84, 5.496, 25.046], [2.847, 9.37, 23.576], [3.011, 9.906, 14.374], [4.624, 5.626, 15.448], [8.467, 7.016, 19.667], [5.425, 8.467, 15.241], [1.105, 4.693, 17.109], [4.476, 4.211, 13.845], [10.135, 7.843, 15.878], [2.655, 0.643, 11.343], [2.99, 3.584, 17.598], [0.244, 10.242, 15.079], [8.232, 1.84, 19.274], [1.134, 4.502, 19.343], [0.919, 9.74, 12.6], [4.375, 5.452, 17.523], [5.038, 0.355, 14.198], [8.279, 8.189, 15.018], [2.759, 8.318, 19.578], [10.278, 2.874, 17.546], [8.962, -0.06, 13.599], [6.3, 1.598, 21.039], [3.471, 7.415, 14.999], [6.396, 3.114, 19.406], [0.433, 0.684, 17.356], [7.218, 0.304, 14.684], [9.672, 1.531, 12.46], [6.34, 6.879, 21.146], [6.694, 5.331, 10.709], [4.411, 2.51, 15.251], [6.574, 7.562, 13.664], [6.944, 9.436, 16.403]]}, "notes_on_the_results": {"known_limit": "Where our DFT code holds a lanthanide's 4f shell in the core, it uses pslibrary's PAW files with an added f projector. That projector was set by agreement with VASP, so a repeat in VASP isn't wholly independent. "}, "run_times": ["melt and quench of 2 cells with the learned potential PET-MAD, 64 runs (174 atoms): 2,765 to 5,926 s each on 4 vCPUs (AMD EPYC, Intel Xeon).", "r²SCAN relaxation in our DFT code, 128 runs (174 atoms): 174 to 1,104 s each on 16 vCPUs (AMD EPYC, Intel Xeon).", "HSE06 single point in our DFT code, 4 runs (174 atoms): 585 to 1,023 s each on 16 vCPUs (AMD EPYC, Intel Xeon)."]}